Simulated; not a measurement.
{"material": "amorphous Hf₀.₇Ga₀.₃O₁.₈₅ on In₂AsP", "family": "amorphous insulators on silicon, germanium and other cubic channels", "design": {"channel": "In2AsP", "host": "Hf", "guest": "Ga", "share": 0.3, "nitrogen": 0}, "what": "one cell of amorphous Hf₀.₇Ga₀.₃O₁.₈₅", "formula": "Ga12Hf28O74", "method": "Quenched from the melt with the learned potential PET-MAD, which also gave the vibrations, and relaxed with its cell in r²SCAN (our DFT code). The gap with vibrations is from one snapshot, so its difference from the gap at rest is noisy. A gap is at Γ. It passes over one filled level for every 20 anions, and up to as many empty ones that are spread over fewer than ten atoms. The optical permittivity is from r²SCAN in VASP.", "check_against_measurements": {"summary": "This method failed its check, against internal photoemission from one group on 12 channels and photoemission from seven groups on silicon. Between channels, a change in the insulator's conduction edge over the channel's valence edge was 0.68 eV off (root mean square), where 0.5 was allowed and predicting no change gives 0.70. A change of insulator was 0.69 eV off for electrons, against 0.64, and 0.87 for holes, against 0.92. Without silica, both were about twice as far off as predicting no change. Against internal photoemission, the conduction edges of insulators other than silica lay 0.5 eV too low on silicon, on average, and 0.5 eV too high on germanium. Barriers for holes were 0.7 eV too high on average, and Al₂O₃'s and HfO₂'s on silicon 0.9 to 2.3 eV too high. Nine of the alloy channels weren't compared, SiGe among them. The channel's gap, which the barrier for electrons subtracts, is unchecked, as are the density, the permittivity and the bonds.", "properties": {}}, "caveats": ["By our own rule, a cell is partly crystallised if its cations' strongest Bragg peak is over half a perfect crystal's. Glassy ones have 0.15 to 0.4 of it, and some lie between.", "The hybrid's gaps of these glasses can miss those of real films by about 2 eV either way. Silica's is 9.9 eV against a measured 8.9 (Afanas'ev and Stesmans, 2000)."], "quench_ps": 14.1, "partly_crystallised": false, "density_g_cm3": 7.229, "optical_permittivity_zz": 3.692, "gap_ev": {"r2scan": 4.207, "hse06": 5.282, "dielectric_dependent_pbe0": 6.229, "dielectric_dependent_pbe0_with_vibrations": 5.775}, "cations": {"Ga": {"anions_around": 4.25, "median_bond_angstrom": 1.868}, "Hf": {"anions_around": 6.107, "median_bond_angstrom": 2.1}}, "largest_force_left_ev_angstrom": 0.018, "structure_from_learned_potential": {"lattice_angstrom": [[11.748, 0.0, 0.0], [0.0, 11.748, 0.0], [0.0, 0.0, 11.748]], "sites_fractional": [["O", 0.6699, 0.7688, 0.9722], ["O", 0.6395, 0.8374, 0.7324], ["O", 0.4685, 0.7932, 0.4346], ["Hf", 0.7466, 0.8695, 0.1118], ["Ga", 0.0865, 0.2488, 0.9476], ["O", 0.2162, 0.4173, 0.2037], ["O", 0.5686, 0.9592, 0.0433], ["Hf", 0.2205, 0.152, 0.423], ["Hf", 0.2123, 0.0591, 0.157], ["O", 0.7351, 0.2352, 0.6378], ["Ga", 0.3123, 0.5654, 0.601], ["O", 0.56, 0.0257, 0.5884], ["O", 0.3858, 0.7591, 0.8893], ["Ga", 0.2397, 0.725, 0.2081], ["Hf", 0.8276, 0.3794, 0.7329], ["Ga", 0.5683, 0.6944, 0.0587], ["Hf", 0.3048, 0.842, 0.4699], ["O", 0.548, 0.0509, 0.356], ["Hf", 0.0379, 0.7539, 0.0489], ["O", 0.436, 0.7693, 0.1083], ["O", 0.2439, 0.9833, 0.9829], ["O", 0.1613, 0.2533, 0.5571], ["Hf", 0.5917, 0.5391, 0.5394], ["Hf", 0.079, 0.3218, 0.1912], ["O", 0.1323, 0.3207, 0.8177], ["O", 0.4031, 0.8526, 0.6213], ["O", 0.9695, 0.0282, 0.7562], ["Ga", 0.6942, 0.0844, 0.6453], ["O", 0.5404, 0.5579, 0.1276], ["Hf", 0.4827, 0.7241, 0.2838], ["O", 0.0137, 0.0937, 0.5409], ["O", 0.7467, 0.4541, 0.5941], ["O", 0.9941, 0.3801, 0.6461], ["O", 0.32, 0.8258, 0.2939], ["O", 0.3831, 0.0171, 0.1448], ["Hf", 0.7702, 0.2637, 0.158], ["Hf", 0.0645, 0.3911, 0.4888], ["O", 0.7561, 0.432, 0.1116], ["O", 0.0171, 0.838, 0.9015], ["O", 0.9261, 0.7477, 0.3956], ["O", 0.9027, 0.818, 0.1592], ["O", 0.0229, 0.1024, 0.9515], ["O", 0.0273, 0.5548, 0.426], ["Hf", 0.9467, 0.1483, 0.3788], ["O", 0.7103, 0.9962, 0.2176], ["O", 0.182, 0.1032, 0.7578], ["O", 0.4786, 0.3954, 0.2735], ["O", 0.0433, 0.6327, 0.6714], ["O", 0.1032, 0.0502, 0.3144], ["O", 0.8947, 0.9806, 0.3542], ["Hf", 0.6505, 0.4914, 0.2481], ["Hf", 0.8564, 0.1025, 0.8904], ["O", 0.4106, 0.4871, 0.5107], ["O", 0.4593, 0.9553, 0.8519], ["Hf", 0.1209, 0.9875, 0.8588], ["O", 0.7678, 0.1497, 0.4046], ["O", 0.1655, 0.2069, 0.0809], ["O", 0.2831, 0.1658, 0.2704], ["O", 0.2387, 0.693, 0.5354], ["Ga", 0.463, 0.0819, 0.4822], ["Hf", 0.3671, 0.4716, 0.1665], ["O", 0.6791, 0.8523, 0.42], ["Ga", 0.3611, 0.8574, 0.7655], ["O", 0.5022, 0.6488, 0.6288], ["O", 0.6345, 0.761, 0.1989], ["O", 0.0019, 0.3564, 0.0285], ["O", 0.5817, 0.3662, 0.4889], ["O", 0.3845, 0.2209, 0.4687], ["O", 0.7528, 0.4207, 0.8744], ["O", 0.7066, 0.0633, 0.8003], ["O", 0.344, 0.6135, 0.2545], ["O", 0.3142, 0.0143, 0.4782], ["Hf", 0.7415, 0.3067, 0.4812], ["Hf", 0.8778, 0.4666, 0.9841], ["Hf", 0.0614, 0.1957, 0.688], ["Hf", 0.5494, 0.0647, 0.1882], ["O", 0.1102, 0.6327, 0.8822], ["O", 0.5689, 0.5917, 0.369], ["Ga", 0.9371, 0.9702, 0.6124], ["Hf", 0.5765, 0.8057, 0.5816], ["O", 0.1069, 0.9085, 0.1456], ["Ga", 0.7307, 0.996, 0.3889], ["O", 0.9706, 0.4402, 0.2395], ["Ga", 0.4413, 0.358, 0.4237], ["O", 0.9107, 0.2349, 0.7863], ["O", 0.7221, 0.3544, 0.3109], ["O", 0.1791, 0.4751, 0.5868], ["Ga", 0.0661, 0.7547, 0.77], ["Hf", 0.6361, 0.923, 0.872], ["O", 0.9394, 0.6102, 0.0722], ["Hf", 0.1045, 0.4851, 0.7495], ["O", 0.7898, 0.9554, 0.9688], ["O", 0.7894, 0.9858, 0.5689], ["O", 0.0, 0.829, 0.629], ["O", 0.946, 0.4839, 0.8268], ["O", 0.2788, 0.558, 0.7576], ["O", 0.7809, 0.6024, 0.3018], ["O", 0.1287, 0.8438, 0.4278], ["Hf", 0.0218, 0.8848, 0.2962], ["O", 0.3432, 0.5039, 0.0032], ["O", 0.6095, 0.211, 0.1524], ["O", 0.6993, 0.6769, 0.5404], ["Hf", 0.9504, 0.598, 0.2674], ["Hf", 0.3993, 0.9078, 0.0094], ["Ga", 0.7688, 0.7251, 0.4093], ["O", 0.2102, 0.7201, 0.0548], ["O", 0.0956, 0.2703, 0.3582], ["O", 0.9122, 0.3066, 0.4594], ["Hf", 0.2809, 0.628, 0.915], ["O", 0.2008, 0.8518, 0.7708], ["O", 0.8041, 0.2107, 0.0039], ["O", 0.0849, 0.7069, 0.2363], ["O", 0.926, 0.2089, 0.2183], ["Hf", 0.0605, 0.7045, 0.5152]]}, "structure_after_r2scan": {"lattice_angstrom": [[11.507, -0.09, -0.019], [-0.09, 11.781, -0.053], [-0.019, -0.053, 11.892]], "sites_fractional": [["O", 0.6719, 0.7702, 0.9737], ["O", 0.6221, 0.8307, 0.7371], ["O", 0.4805, 0.7897, 0.4453], ["Hf", 0.75, 0.8725, 0.1066], ["Ga", 0.0875, 0.2516, 0.9492], ["O", 0.2198, 0.4159, 0.2112], ["O", 0.5617, 0.9566, 0.04], ["Hf", 0.2266, 0.1527, 0.4166], ["Hf", 0.2095, 0.0609, 0.1516], ["O", 0.7292, 0.2384, 0.6348], ["Ga", 0.3238, 0.5632, 0.6065], ["O", 0.5625, 0.0304, 0.5762], ["O", 0.3983, 0.7514, 0.8889], ["Ga", 0.2509, 0.7311, 0.2043], ["Hf", 0.8238, 0.382, 0.7346], ["Ga", 0.5703, 0.6949, 0.0615], ["Hf", 0.3119, 0.8393, 0.4765], ["O", 0.5498, 0.046, 0.3449], ["Hf", 0.04, 0.755, 0.0481], ["O", 0.4388, 0.769, 0.1132], ["O", 0.2376, 0.991, 0.9825], ["O", 0.155, 0.2429, 0.5536], ["Hf", 0.5853, 0.5463, 0.5402], ["Hf", 0.0784, 0.3221, 0.1928], ["O", 0.1315, 0.3154, 0.8171], ["O", 0.4141, 0.8554, 0.6226], ["O", 0.9606, 0.0235, 0.7608], ["Ga", 0.6953, 0.0889, 0.6475], ["O", 0.5477, 0.5557, 0.123], ["Hf", 0.4912, 0.7273, 0.2901], ["O", 0.9864, 0.0892, 0.5496], ["O", 0.7476, 0.458, 0.5952], ["O", 0.9946, 0.3776, 0.6449], ["O", 0.3296, 0.8223, 0.3042], ["O", 0.3754, 0.0047, 0.1456], ["Hf", 0.7674, 0.2592, 0.1566], ["Hf", 0.0698, 0.3907, 0.4899], ["O", 0.7583, 0.4264, 0.1132], ["O", 0.0138, 0.84, 0.9033], ["O", 0.9292, 0.7472, 0.3961], ["O", 0.9054, 0.822, 0.1564], ["O", 0.0239, 0.1051, 0.9469], ["O", 0.0353, 0.5552, 0.428], ["Hf", 0.9467, 0.1484, 0.384], ["O", 0.7126, 0.0097, 0.2016], ["O", 0.1779, 0.0958, 0.7477], ["O", 0.4858, 0.3955, 0.2659], ["O", 0.0465, 0.6289, 0.6761], ["O", 0.103, 0.051, 0.3257], ["O", 0.8913, 0.9822, 0.3488], ["Hf", 0.6521, 0.4865, 0.2463], ["Hf", 0.8523, 0.104, 0.8892], ["O", 0.3985, 0.4954, 0.4827], ["O", 0.451, 0.9542, 0.856], ["Hf", 0.119, 0.9864, 0.8549], ["O", 0.7647, 0.1454, 0.4178], ["O", 0.1657, 0.2112, 0.0813], ["O", 0.2895, 0.1642, 0.2649], ["O", 0.2424, 0.6933, 0.5451], ["Ga", 0.4657, 0.0853, 0.4696], ["Hf", 0.3697, 0.4734, 0.165], ["O", 0.6873, 0.8588, 0.4067], ["Ga", 0.3705, 0.8471, 0.7646], ["O", 0.4785, 0.6077, 0.6474], ["O", 0.6417, 0.7649, 0.1986], ["O", 0.0034, 0.3592, 0.03], ["O", 0.5809, 0.3772, 0.4851], ["O", 0.3916, 0.2242, 0.4604], ["O", 0.7488, 0.4233, 0.8747], ["O", 0.696, 0.0649, 0.8012], ["O", 0.3497, 0.6155, 0.25], ["O", 0.3179, 0.0137, 0.473], ["Hf", 0.7406, 0.3118, 0.4807], ["Hf", 0.8771, 0.4671, 0.9853], ["Hf", 0.0555, 0.1916, 0.686], ["Hf", 0.5415, 0.0643, 0.1772], ["O", 0.1046, 0.6399, 0.8964], ["O", 0.5748, 0.5953, 0.3646], ["Ga", 0.9254, 0.9594, 0.6216], ["Hf", 0.5992, 0.8458, 0.5746], ["O", 0.1087, 0.9133, 0.1535], ["Ga", 0.7239, 0.0024, 0.3622], ["O", 0.9724, 0.4413, 0.2399], ["Ga", 0.4408, 0.365, 0.4136], ["O", 0.9024, 0.2337, 0.7825], ["O", 0.7218, 0.3477, 0.31], ["O", 0.1878, 0.4676, 0.5919], ["Ga", 0.0648, 0.75, 0.7763], ["Hf", 0.63, 0.921, 0.8727], ["O", 0.9396, 0.6107, 0.0748], ["Hf", 0.1066, 0.4786, 0.7494], ["O", 0.7883, 0.958, 0.9651], ["O", 0.7687, 0.9584, 0.5952], ["O", 0.0003, 0.825, 0.6356], ["O", 0.9484, 0.4795, 0.8294], ["O", 0.2721, 0.5563, 0.766], ["O", 0.7856, 0.5994, 0.3038], ["O", 0.1322, 0.8422, 0.433], ["Hf", 0.0241, 0.8855, 0.3016], ["O", 0.3318, 0.5071, 0.0076], ["O", 0.6, 0.2116, 0.1442], ["O", 0.6906, 0.6922, 0.5403], ["Hf", 0.9579, 0.598, 0.2703], ["Hf", 0.3868, 0.8979, 0.008], ["Ga", 0.7668, 0.724, 0.4059], ["O", 0.2227, 0.7461, 0.0513], ["O", 0.1011, 0.2723, 0.3578], ["O", 0.9132, 0.3091, 0.4573], ["Hf", 0.2795, 0.63, 0.9168], ["O", 0.2063, 0.8447, 0.78], ["O", 0.8058, 0.213, 0.0036], ["O", 0.0919, 0.709, 0.2307], ["O", 0.9239, 0.2071, 0.2235], ["Hf", 0.0645, 0.7035, 0.5213]]}, "run_times": ["r²SCAN and HSE06 on the channel's crystal in our DFT code (8 atoms): 118 s on 16 vCPUs (AMD EPYC).", "melt, quench and vibrations of the glass with PET-MAD, 6 runs (114 atoms): 1,248 to 3,515 s each on 4 vCPUs (AMD EPYC, Intel Xeon).", "r²SCAN relaxation of the glass in our DFT code, 6 runs (114 atoms): 141 to 385 s each on 16 vCPUs (AMD EPYC).", "levels of the glass in our DFT code, once with HSE06 and twice with dielectric-dependent PBE0, 6 runs (114 atoms): 635 to 1,113 s each on 16 vCPUs (AMD EPYC, Intel Xeon).", "melt and quench of the insulator on the channel with PET-MAD, 10 runs (251 atoms): 736 to 4,495 s each on 16 vCPUs (AMD EPYC, Intel Xeon).", "r²SCAN relaxation of the stack in our DFT code, 10 runs (251 atoms): 392 to 1,135 s each on 16 vCPUs (AMD EPYC, Intel Xeon)."]}